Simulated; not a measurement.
{"material": "amorphous ZrO₂ on GaSb", "family": "amorphous insulators on silicon, germanium and other cubic channels", "design": {"channel": "GaSb", "host": "Zr", "guest": null, "share": 0.3, "nitrogen": 0}, "what": "one periodic stack of amorphous ZrO₂ and GaSb(001), with two interfaces", "formula": "Ga48Zr50O112Sb40", "method": "A stack is periodic, with two abrupt interfaces on GaSb(001), and has no native oxide, interlayer, hydrogen or fixed charge. Both of the channel's faces end in Ga. The insulator has just enough extra anions to take the electrons of the faces' cut bonds. The insulator was melted and quenched between the faces by the learned potential PET-MAD, with every mass set to 25 u, under restraints that keep the channel whole, its back bonds free of anions, the anions apart and the film unpolarised. Then r²SCAN relaxed it for up to about eight steps at one k-point, with the channel's inner planes held, and lined up the two sides by the potentials at their atoms. The insulator's edges are medians over 6 cells of the glass alone, which PET-MAD quenched and r²SCAN relaxed. They are from PBE0 with 1/ε∞ of exact exchange, in one snapshot of PET-MAD's zero-point and 300 K vibrations. The channel's edges are HSE06's at r²SCAN's lattice, with the valence edge raised as spin–orbit coupling raises r²SCAN's. The code is our DFT code, but for the channel's lattice and spin–orbit shift and the glass's ε∞, which are VASP's.", "check_against_measurements": {"summary": "This method failed its check, against internal photoemission from one group on 12 channels and photoemission from seven groups on silicon. Between channels, a change in the insulator's conduction edge over the channel's valence edge was 0.68 eV off (root mean square), where 0.5 was allowed and predicting no change gives 0.70. A change of insulator was 0.69 eV off for electrons, against 0.64, and 0.87 for holes, against 0.92. Without silica, both were about twice as far off as predicting no change. Against internal photoemission, the conduction edges of insulators other than silica lay 0.5 eV too low on silicon, on average, and 0.5 eV too high on germanium. Barriers for holes were 0.7 eV too high on average, and Al₂O₃'s and HfO₂'s on silicon 0.9 to 2.3 eV too high. Nine of the alloy channels weren't compared, SiGe among them. The channel's gap, which the barrier for electrons subtracts, is unchecked, as are the density, the permittivity and the bonds.", "properties": {}}, "caveats": ["The potential feels no long-range field, and it sets where the ions near the interface end up, and so the interface's dipole. Melting eight pairs again in r²SCAN moved their mean barriers by up to 0.7 eV, and the standard errors leave that out.", "A stack has a gap if r²SCAN gives it over 0.3 eV at its one k-point. The others are averaged in, and the mean is unsound if they are the majority.", "By our own rule, a cell is partly crystallised if its cations' strongest Bragg peak is over half a perfect crystal's. Glassy ones have 0.15 to 0.4 of it, and some lie between.", "The hybrid's gaps of these glasses can miss those of real films by about 2 eV either way. Silica's is 9.9 eV against a measured 8.9 (Afanas'ev and Stesmans, 2000)."], "this_stack": {"electron_barrier_ev": 1.461, "hole_barrier_ev": 3.47, "r2scan_gap_at_one_k_point_ev": 1.098}, "mean_of_all_stacks": {"electron_barrier_ev": 1.634, "hole_barrier_ev": 3.298, "percent_with_a_gap": 100.0}, "partly_crystallised": false, "strongest_bragg_peak_of_the_cations": 0.176, "mean_atom_of_the_channel_faces": {"bonds_to_insulator_anions": 2.062, "bonds_to_insulator_cations": 0.0, "bonds_along_the_face": 0.0, "share_with_under_four_bonds": 0.0}, "largest_force_left_ev_angstrom": 0.238, "quench_ps": 13.8, "structure_from_learned_potential": {"lattice_angstrom": [[12.272, 0.0, 0.0], [0.0, 12.272, 0.0], [0.0, 0.0, 32.599]], "sites_fractional": [["Ga", 0.9783, 0.9804, 0.4717], ["Ga", 0.2602, 0.2782, 0.4818], ["Ga", 0.0225, 0.5282, 0.4705], ["Ga", 0.2384, 0.7254, 0.4798], ["Ga", 0.5207, 0.0229, 0.4606], ["Ga", 0.7347, 0.2226, 0.4637], ["Ga", 0.5615, 0.5429, 0.4665], ["Ga", 0.7702, 0.7721, 0.4733], ["Sb", 0.1332, 0.3815, 0.4271], ["Sb", 0.3643, 0.1366, 0.4272], ["Sb", 0.1341, 0.8747, 0.4302], ["Sb", 0.3828, 0.6255, 0.4289], ["Sb", 0.635, 0.3786, 0.4223], ["Sb", 0.8827, 0.1204, 0.4202], ["Sb", 0.6335, 0.8756, 0.422], ["Sb", 0.8811, 0.6345, 0.4246], ["Ga", 0.0069, 0.256, 0.3777], ["Ga", 0.2503, 0.002, 0.3791], ["Ga", 0.0078, 0.7563, 0.3785], ["Ga", 0.2555, 0.5027, 0.3783], ["Ga", 0.4974, 0.2517, 0.3782], ["Ga", 0.7517, 0.0013, 0.3747], ["Ga", 0.5002, 0.7517, 0.378], ["Ga", 0.7587, 0.5067, 0.3768], ["Sb", 0.125, 0.125, 0.3294], ["Sb", 0.375, 0.375, 0.3294], ["Sb", 0.125, 0.625, 0.3294], ["Sb", 0.375, 0.875, 0.3294], ["Sb", 0.625, 0.125, 0.3294], ["Sb", 0.875, 0.375, 0.3294], ["Sb", 0.625, 0.625, 0.3294], ["Sb", 0.875, 0.875, 0.3294], ["Ga", 0.0, 0.0, 0.2823], ["Ga", 0.25, 0.25, 0.2823], ["Ga", 0.0, 0.5, 0.2823], ["Ga", 0.25, 0.75, 0.2823], ["Ga", 0.5, 0.0, 0.2823], ["Ga", 0.75, 0.25, 0.2823], ["Ga", 0.5, 0.5, 0.2823], ["Ga", 0.75, 0.75, 0.2823], ["Sb", 0.125, 0.375, 0.2353], ["Sb", 0.375, 0.125, 0.2353], ["Sb", 0.125, 0.875, 0.2353], ["Sb", 0.375, 0.625, 0.2353], ["Sb", 0.625, 0.375, 0.2353], ["Sb", 0.875, 0.125, 0.2353], ["Sb", 0.625, 0.875, 0.2353], ["Sb", 0.875, 0.625, 0.2353], ["Ga", 0.0, 0.25, 0.1882], ["Ga", 0.25, 0.0, 0.1882], ["Ga", 0.0, 0.75, 0.1882], ["Ga", 0.25, 0.5, 0.1882], ["Ga", 0.5, 0.25, 0.1882], ["Ga", 0.75, 0.0, 0.1882], ["Ga", 0.5, 0.75, 0.1882], ["Ga", 0.75, 0.5, 0.1882], ["Sb", 0.125, 0.125, 0.1412], ["Sb", 0.375, 0.375, 0.1412], ["Sb", 0.125, 0.625, 0.1412], ["Sb", 0.375, 0.875, 0.1412], ["Sb", 0.625, 0.125, 0.1412], ["Sb", 0.875, 0.375, 0.1412], ["Sb", 0.625, 0.625, 0.1412], ["Sb", 0.875, 0.875, 0.1412], ["Ga", 0.9948, 0.0047, 0.0915], ["Ga", 0.2492, 0.2508, 0.0949], ["Ga", 0.9971, 0.5025, 0.0928], ["Ga", 0.2514, 0.745, 0.0896], ["Ga", 0.503, 0.9981, 0.0947], ["Ga", 0.7489, 0.2516, 0.0889], ["Ga", 0.4928, 0.5047, 0.0926], ["Ga", 0.7474, 0.7506, 0.0946], ["Sb", 0.1241, 0.3717, 0.0467], ["Sb", 0.3778, 0.1268, 0.0502], ["Sb", 0.1163, 0.8726, 0.0452], ["Sb", 0.3694, 0.6109, 0.0381], ["Sb", 0.6025, 0.3726, 0.0437], ["Sb", 0.8777, 0.129, 0.0379], ["Sb", 0.6245, 0.8741, 0.0475], ["Sb", 0.8631, 0.6224, 0.0462], ["Ga", 0.0418, 0.2313, 0.9922], ["Ga", 0.2284, 0.0279, 0.0074], ["Ga", 0.9563, 0.7764, 0.0006], ["Ga", 0.2624, 0.4413, 0.9902], ["Ga", 0.4605, 0.2568, 0.9925], ["Ga", 0.7708, 0.9685, 0.9978], ["Ga", 0.5191, 0.7325, 0.9983], ["Ga", 0.6958, 0.5297, 0.0025], ["O", 0.1789, 0.2263, 0.5248], ["O", 0.8522, 0.9813, 0.7715], ["O", 0.9782, 0.214, 0.7657], ["Zr", 0.3795, 0.7093, 0.5941], ["O", 0.9687, 0.4595, 0.5153], ["Zr", 0.8973, 0.1547, 0.5514], ["O", 0.6947, 0.1788, 0.7815], ["O", 0.9821, 0.5742, 0.5943], ["O", 0.7329, 0.5542, 0.8737], ["Zr", 0.6273, 0.4445, 0.9022], ["Zr", 0.6418, 0.6477, 0.547], ["O", 0.8349, 0.5829, 0.6844], ["O", 0.016, 0.0116, 0.7154], ["Zr", 0.9174, 0.3096, 0.8132], ["O", 0.1626, 0.4958, 0.5555], ["Zr", 0.125, 0.9313, 0.8622], ["O", 0.5788, 0.7792, 0.7411], ["O", 0.3476, 0.143, 0.8912], ["O", 0.5376, 0.0585, 0.5909], ["O", 0.1106, 0.6419, 0.4929], ["O", 0.0075, 0.0645, 0.5185], ["O", 0.6607, 0.294, 0.8878], ["O", 0.6724, 0.0491, 0.713], ["O", 0.742, 0.9451, 0.8673], ["O", 0.367, 0.4337, 0.799], ["O", 0.3943, 0.6959, 0.6566], ["O", 0.1328, 0.0867, 0.8898], ["O", 0.378, 0.7917, 0.7777], ["O", 0.6515, 0.6568, 0.4819], ["Zr", 0.3801, 0.2675, 0.7698], ["Zr", 0.6182, 0.2766, 0.8245], ["O", 0.9819, 0.6936, 0.9516], ["O", 0.9132, 0.2996, 0.5778], ["Zr", 0.1158, 0.6681, 0.5564], ["O", 0.6241, 0.9404, 0.7909], ["Zr", 0.6268, 0.7635, 0.7997], ["Zr", 0.0295, 0.8511, 0.685], ["O", 0.0264, 0.6821, 0.6755], ["O", 0.1373, 0.3604, 0.6196], ["O", 0.9117, 0.6598, 0.8654], ["O", 0.4054, 0.0, 0.7961], ["O", 0.5711, 0.5023, 0.5232], ["Zr", 0.1944, 0.6541, 0.6723], ["O", 0.0217, 0.1233, 0.5934], ["O", 0.4117, 0.8953, 0.7082], ["Zr", 0.2306, 0.8709, 0.7665], ["O", 0.8227, 0.1495, 0.9244], ["O", 0.487, 0.8042, 0.9462], ["O", 0.862, 0.1552, 0.8393], ["O", 0.1587, 0.8164, 0.9048], ["O", 0.476, 0.148, 0.7405], ["O", 0.2711, 0.6825, 0.7267], ["O", 0.7685, 0.2144, 0.5193], ["Zr", 0.383, 0.7524, 0.8381], ["O", 0.1722, 0.5007, 0.9503], ["Zr", 0.5077, 0.9842, 0.749], ["Zr", 0.8274, 0.5487, 0.8216], ["O", 0.0976, 0.2161, 0.6956], ["Zr", 0.5486, 0.509, 0.7828], ["Zr", 0.436, 0.725, 0.7168], ["O", 0.3827, 0.3366, 0.5998], ["O", 0.2998, 0.9813, 0.9613], ["O", 0.3741, 0.3562, 0.5045], ["O", 0.2642, 0.4969, 0.661], ["Zr", 0.3945, 0.9813, 0.5617], ["O", 0.8313, 0.7848, 0.612], ["O", 0.5031, 0.6498, 0.811], ["O", 0.2806, 0.3653, 0.727], ["O", 0.0517, 0.2691, 0.9345], ["Zr", 0.464, 0.1907, 0.6199], ["O", 0.7858, 0.0305, 0.563], ["Zr", 0.9573, 0.5516, 0.7209], ["Zr", 0.9076, 0.2919, 0.7144], ["O", 0.9144, 0.4246, 0.7587], ["O", 0.5309, 0.0037, 0.9016], ["O", 0.9436, 0.6454, 0.7784], ["O", 0.4522, 0.2254, 0.8242], ["O", 0.5483, 0.4361, 0.8409], ["O", 0.3425, 0.8999, 0.8713], ["Zr", 0.6561, 0.1287, 0.9181], ["O", 0.5603, 0.2516, 0.5604], ["O", 0.3446, 0.6129, 0.8672], ["Zr", 0.138, 0.6585, 0.9353], ["O", 0.5473, 0.8091, 0.8552], ["O", 0.7914, 0.7849, 0.8139], ["O", 0.2672, 0.7331, 0.5374], ["Zr", 0.1703, 0.0981, 0.5599], ["O", 0.3301, 0.3129, 0.9683], ["Zr", 0.8637, 0.8342, 0.8723], ["Zr", 0.3244, 0.8507, 0.9328], ["O", 0.6854, 0.982, 0.9508], ["O", 0.2381, 0.1978, 0.7781], ["O", 0.7353, 0.4855, 0.9486], ["Zr", 0.0793, 0.6573, 0.8274], ["Zr", 0.6328, 0.1088, 0.5422], ["O", 0.47, 0.4532, 0.9142], ["Zr", 0.1517, 0.3753, 0.6819], ["Zr", 0.2798, 0.5186, 0.7525], ["Zr", 0.617, 0.8654, 0.9109], ["O", 0.621, 0.128, 0.4779], ["O", 0.8724, 0.8344, 0.7138], ["O", 0.6286, 0.6472, 0.9798], ["O", 0.6162, 0.1206, 0.8514], ["Zr", 0.0671, 0.417, 0.893], ["O", 0.1706, 0.0317, 0.6355], ["O", 0.7592, 0.7635, 0.533], ["O", 0.5211, 0.739, 0.5665], ["O", 0.5642, 0.2441, 0.663], ["O", 0.1286, 0.5251, 0.7153], ["O", 0.2379, 0.3578, 0.8862], ["O", 0.1878, 0.8237, 0.6694], ["Zr", 0.3012, 0.9644, 0.6644], ["O", 0.9366, 0.9563, 0.65], ["O", 0.3874, 0.0959, 0.6598], ["O", 0.3303, 0.1218, 0.5799], ["O", 0.2478, 0.9772, 0.5334], ["O", 0.5553, 0.3437, 0.7631], ["O", 0.2261, 1.0, 0.7249], ["O", 0.5125, 0.993, 0.5172], ["O", 0.9726, 0.4647, 0.8362], ["Zr", 0.8326, 0.0027, 0.7076], ["O", 0.0204, 0.2765, 0.8598], ["Zr", 0.7431, 0.0459, 0.8149], ["O", 0.2639, 0.7231, 0.9638], ["Zr", 0.4712, 0.3889, 0.5486], ["O", 0.1605, 0.1406, 0.9787], ["Zr", 0.8406, 0.603, 0.9221], ["O", 0.0032, 0.8251, 0.8299], ["O", 0.1214, 0.5833, 0.8794], ["Zr", 0.4426, 0.0617, 0.8535], ["O", 0.2157, 0.6488, 0.6083], ["O", 0.4024, 0.5419, 0.5769], ["O", 0.015, 0.7969, 0.56], ["O", 0.9462, 0.4833, 0.9226], ["O", 0.7278, 0.58, 0.5919], ["O", 0.0775, 0.8159, 0.7477], ["O", 0.1468, 0.99, 0.8008], ["O", 0.8775, 0.1489, 0.6817], ["O", 0.9852, 0.4082, 0.6818], ["O", 0.2045, 0.7823, 0.8233], ["Zr", 0.2695, 0.4628, 0.6011], ["Zr", 0.0303, 0.0985, 0.6541], ["O", 0.4463, 0.5624, 0.7371], ["O", 0.694, 0.5935, 0.7847], ["O", 0.9658, 0.9679, 0.8828], ["Zr", 0.9191, 0.8214, 0.7737], ["Zr", 0.8498, 0.6316, 0.6262], ["Zr", 0.1206, 0.1101, 0.7547], ["Zr", 0.9572, 0.1407, 0.8924], ["Zr", 0.3708, 0.4544, 0.8663], ["Zr", 0.6252, 0.2193, 0.7183], ["O", 0.5594, 0.2027, 0.9561], ["O", 0.8793, 0.8844, 0.9782], ["O", 0.3598, 0.88, 0.6089], ["O", 0.7686, 0.383, 0.8194], ["Zr", 0.8674, 0.8653, 0.5603], ["O", 0.7532, 0.3154, 0.7127], ["O", 0.8755, 0.8851, 0.4926], ["O", 0.176, 0.5652, 0.7955], ["Zr", 0.0134, 0.4228, 0.571], ["Zr", 0.2274, 0.205, 0.9214], ["O", 0.7603, 0.7629, 0.9125]]}, "structure_after_r2scan": {"lattice_angstrom": [[12.272, 0.0, 0.0], [0.0, 12.272, 0.0], [0.0, 0.0, 32.599]], "sites_fractional": [["Ga", 0.9745, 0.9752, 0.4697], ["Ga", 0.2715, 0.2828, 0.4754], ["Ga", 0.0249, 0.5215, 0.4708], ["Ga", 0.2381, 0.7209, 0.4806], ["Ga", 0.5256, 0.0232, 0.4611], ["Ga", 0.7393, 0.2213, 0.4658], ["Ga", 0.5647, 0.5407, 0.4686], ["Ga", 0.7688, 0.7679, 0.4751], ["Sb", 0.1369, 0.3849, 0.4249], ["Sb", 0.3699, 0.1337, 0.4262], ["Sb", 0.1341, 0.8704, 0.4307], ["Sb", 0.3859, 0.6242, 0.4306], ["Sb", 0.6381, 0.3779, 0.4241], ["Sb", 0.8829, 0.1205, 0.4202], ["Sb", 0.636, 0.8749, 0.4228], ["Sb", 0.8825, 0.6327, 0.4265], ["Ga", 0.0082, 0.2569, 0.3772], ["Ga", 0.2497, 0.0002, 0.379], ["Ga", 0.007, 0.7542, 0.3785], ["Ga", 0.2587, 0.5065, 0.3771], ["Ga", 0.5005, 0.253, 0.378], ["Ga", 0.7515, 0.0013, 0.3744], ["Ga", 0.5005, 0.7521, 0.3783], ["Ga", 0.7595, 0.5067, 0.3771], ["Sb", 0.125, 0.125, 0.3294], ["Sb", 0.375, 0.375, 0.3294], ["Sb", 0.125, 0.625, 0.3294], ["Sb", 0.375, 0.875, 0.3294], ["Sb", 0.625, 0.125, 0.3294], ["Sb", 0.875, 0.375, 0.3294], ["Sb", 0.625, 0.625, 0.3294], ["Sb", 0.875, 0.875, 0.3294], ["Ga", 0.0, 0.0, 0.2823], ["Ga", 0.25, 0.25, 0.2823], ["Ga", 0.0, 0.5, 0.2823], ["Ga", 0.25, 0.75, 0.2823], ["Ga", 0.5, 0.0, 0.2823], ["Ga", 0.75, 0.25, 0.2823], ["Ga", 0.5, 0.5, 0.2823], ["Ga", 0.75, 0.75, 0.2823], ["Sb", 0.125, 0.375, 0.2353], ["Sb", 0.375, 0.125, 0.2353], ["Sb", 0.125, 0.875, 0.2353], ["Sb", 0.375, 0.625, 0.2353], ["Sb", 0.625, 0.375, 0.2353], ["Sb", 0.875, 0.125, 0.2353], ["Sb", 0.625, 0.875, 0.2353], ["Sb", 0.875, 0.625, 0.2353], ["Ga", 0.0, 0.25, 0.1882], ["Ga", 0.25, 0.0, 0.1882], ["Ga", 0.0, 0.75, 0.1882], ["Ga", 0.25, 0.5, 0.1882], ["Ga", 0.5, 0.25, 0.1882], ["Ga", 0.75, 0.0, 0.1882], ["Ga", 0.5, 0.75, 0.1882], ["Ga", 0.75, 0.5, 0.1882], ["Sb", 0.125, 0.125, 0.1412], ["Sb", 0.375, 0.375, 0.1412], ["Sb", 0.125, 0.625, 0.1412], ["Sb", 0.375, 0.875, 0.1412], ["Sb", 0.625, 0.125, 0.1412], ["Sb", 0.875, 0.375, 0.1412], ["Sb", 0.625, 0.625, 0.1412], ["Sb", 0.875, 0.875, 0.1412], ["Ga", 0.9952, 0.0038, 0.0917], ["Ga", 0.25, 0.2498, 0.095], ["Ga", 0.9989, 0.5, 0.0931], ["Ga", 0.2522, 0.7435, 0.09], ["Ga", 0.5028, 0.9984, 0.0948], ["Ga", 0.7495, 0.2511, 0.0891], ["Ga", 0.4933, 0.5035, 0.0923], ["Ga", 0.747, 0.7503, 0.0948], ["Sb", 0.124, 0.3686, 0.0466], ["Sb", 0.3765, 0.124, 0.0498], ["Sb", 0.1158, 0.8687, 0.0459], ["Sb", 0.3689, 0.6099, 0.0374], ["Sb", 0.6025, 0.3693, 0.0435], ["Sb", 0.8762, 0.1265, 0.0377], ["Sb", 0.6229, 0.8731, 0.0473], ["Sb", 0.8636, 0.6193, 0.0472], ["Ga", 0.0407, 0.2265, 0.993], ["Ga", 0.2286, 0.02, 0.008], ["Ga", 0.9572, 0.7717, 0.0021], ["Ga", 0.2627, 0.4399, 0.9907], ["Ga", 0.4619, 0.2518, 0.9923], ["Ga", 0.7713, 0.9639, 0.9983], ["Ga", 0.5208, 0.7296, 0.9987], ["Ga", 0.6988, 0.5284, 0.0043], ["O", 0.1827, 0.2295, 0.5162], ["O", 0.8481, 0.973, 0.7695], ["O", 0.9824, 0.2088, 0.7643], ["Zr", 0.3791, 0.7023, 0.593], ["O", 0.9727, 0.4421, 0.5141], ["Zr", 0.9032, 0.1463, 0.5538], ["O", 0.6895, 0.1744, 0.7817], ["O", 0.9839, 0.5659, 0.5913], ["O", 0.7354, 0.5459, 0.8753], ["Zr", 0.626, 0.4415, 0.9042], ["Zr", 0.6485, 0.6419, 0.5505], ["O", 0.8564, 0.5841, 0.6871], ["O", 0.0275, 0.0045, 0.7161], ["Zr", 0.9186, 0.2979, 0.8134], ["O", 0.1656, 0.4879, 0.5558], ["Zr", 0.1277, 0.9249, 0.8595], ["O", 0.5892, 0.745, 0.7385], ["O", 0.3519, 0.1431, 0.8995], ["O", 0.5319, 0.0537, 0.5914], ["O", 0.1107, 0.6362, 0.4948], ["O", 0.0092, 0.0602, 0.5169], ["O", 0.6595, 0.2918, 0.8895], ["O", 0.6947, 0.0644, 0.7068], ["O", 0.7397, 0.9376, 0.8638], ["O", 0.367, 0.4332, 0.8017], ["O", 0.3837, 0.6896, 0.6577], ["O", 0.1346, 0.0774, 0.8889], ["O", 0.3881, 0.8223, 0.7731], ["O", 0.6531, 0.655, 0.4852], ["Zr", 0.3788, 0.2614, 0.7739], ["Zr", 0.62, 0.2753, 0.826], ["O", 0.9789, 0.6894, 0.9527], ["O", 0.9232, 0.2864, 0.5824], ["Zr", 0.1161, 0.6612, 0.5577], ["O", 0.6097, 0.9354, 0.7854], ["Zr", 0.6234, 0.757, 0.7977], ["Zr", 0.0394, 0.8549, 0.6791], ["O", 0.0446, 0.6933, 0.6627], ["O", 0.1406, 0.3543, 0.6209], ["O", 0.9123, 0.6535, 0.8648], ["O", 0.3936, 0.0187, 0.8052], ["O", 0.5776, 0.4983, 0.5257], ["Zr", 0.2057, 0.6493, 0.6735], ["O", 0.0536, 0.1162, 0.5905], ["O", 0.4361, 0.8883, 0.7006], ["Zr", 0.2175, 0.8461, 0.7584], ["O", 0.8274, 0.1414, 0.9241], ["O", 0.4879, 0.7974, 0.9457], ["O", 0.8607, 0.1445, 0.8376], ["O", 0.1535, 0.802, 0.8998], ["O", 0.4702, 0.1438, 0.7421], ["O", 0.2791, 0.6738, 0.7339], ["O", 0.7771, 0.2064, 0.5217], ["Zr", 0.3784, 0.7527, 0.836], ["O", 0.171, 0.495, 0.9505], ["Zr", 0.4686, 0.9781, 0.755], ["Zr", 0.8257, 0.5385, 0.8227], ["O", 0.1246, 0.2017, 0.6944], ["Zr", 0.5423, 0.5031, 0.7829], ["Zr", 0.441, 0.7183, 0.7172], ["O", 0.3811, 0.329, 0.5982], ["O", 0.2973, 0.9644, 0.9628], ["O", 0.3813, 0.3567, 0.5026], ["O", 0.2718, 0.487, 0.6621], ["Zr", 0.3937, 0.9745, 0.5592], ["O", 0.8412, 0.784, 0.6136], ["O", 0.4868, 0.6515, 0.805], ["O", 0.2794, 0.3587, 0.7304], ["O", 0.0524, 0.2645, 0.9351], ["Zr", 0.4552, 0.1839, 0.6193], ["O", 0.7924, 0.0251, 0.5664], ["Zr", 0.9671, 0.5414, 0.726], ["Zr", 0.9033, 0.287, 0.7152], ["O", 0.9106, 0.4182, 0.7606], ["O", 0.5352, 0.9976, 0.9026], ["O", 0.9372, 0.635, 0.7799], ["O", 0.4514, 0.2314, 0.8294], ["O", 0.5471, 0.4377, 0.8434], ["O", 0.3369, 0.8922, 0.8715], ["Zr", 0.6607, 0.1227, 0.9189], ["O", 0.5602, 0.2456, 0.5602], ["O", 0.3476, 0.6163, 0.8682], ["Zr", 0.1316, 0.6505, 0.9339], ["O", 0.5461, 0.8003, 0.8543], ["O", 0.7879, 0.7795, 0.811], ["O", 0.2706, 0.7258, 0.5387], ["Zr", 0.1729, 0.0948, 0.5453], ["O", 0.3279, 0.3076, 0.9694], ["Zr", 0.8635, 0.8273, 0.8685], ["Zr", 0.3239, 0.8382, 0.9324], ["O", 0.6892, 0.9738, 0.9501], ["O", 0.2367, 0.1937, 0.7829], ["O", 0.7359, 0.4832, 0.9501], ["Zr", 0.0752, 0.6489, 0.8273], ["Zr", 0.635, 0.1039, 0.5438], ["O", 0.4674, 0.4521, 0.9168], ["Zr", 0.1589, 0.3664, 0.6827], ["Zr", 0.28, 0.5114, 0.755], ["Zr", 0.6185, 0.8578, 0.91], ["O", 0.6246, 0.1281, 0.4803], ["O", 0.88, 0.8359, 0.7087], ["O", 0.6333, 0.6468, 0.9812], ["O", 0.618, 0.1184, 0.8523], ["Zr", 0.0659, 0.4094, 0.893], ["O", 0.1502, 0.9756, 0.6471], ["O", 0.763, 0.7586, 0.5356], ["O", 0.5251, 0.7312, 0.5699], ["O", 0.5522, 0.2355, 0.6632], ["O", 0.1334, 0.5273, 0.7132], ["O", 0.237, 0.355, 0.8875], ["O", 0.2092, 0.8171, 0.6884], ["Zr", 0.3114, 0.9499, 0.6645], ["O", 0.936, 0.9655, 0.6482], ["O", 0.3641, 0.0979, 0.6579], ["O", 0.32, 0.1105, 0.5775], ["O", 0.2615, 0.9718, 0.5233], ["O", 0.5526, 0.339, 0.7658], ["O", 0.2583, 0.9944, 0.7301], ["O", 0.519, 0.9894, 0.5178], ["O", 0.9694, 0.4541, 0.8377], ["Zr", 0.8441, 0.0032, 0.7039], ["O", 0.0202, 0.2665, 0.86], ["Zr", 0.7361, 0.0376, 0.8114], ["O", 0.2565, 0.715, 0.9628], ["Zr", 0.4741, 0.3846, 0.5481], ["O", 0.16, 0.1343, 0.9798], ["Zr", 0.8409, 0.5992, 0.9234], ["O", 0.0029, 0.8155, 0.8262], ["O", 0.124, 0.5722, 0.8778], ["Zr", 0.4434, 0.0704, 0.8589], ["O", 0.218, 0.6396, 0.6092], ["O", 0.4043, 0.5354, 0.5777], ["O", 0.0207, 0.7932, 0.5608], ["O", 0.9506, 0.4834, 0.9236], ["O", 0.7378, 0.5809, 0.5961], ["O", 0.0656, 0.7904, 0.7437], ["O", 0.1404, 0.9726, 0.7966], ["O", 0.8995, 0.1518, 0.6796], ["O", 0.9935, 0.3971, 0.6858], ["O", 0.2099, 0.7649, 0.8168], ["Zr", 0.2714, 0.4561, 0.6018], ["Zr", 0.0448, 0.0983, 0.6518], ["O", 0.446, 0.5484, 0.735], ["O", 0.6874, 0.5845, 0.7895], ["O", 0.9669, 0.9584, 0.8799], ["Zr", 0.9148, 0.8145, 0.7696], ["Zr", 0.8652, 0.6326, 0.6282], ["Zr", 0.1324, 0.0998, 0.7538], ["Zr", 0.9585, 0.1288, 0.8907], ["Zr", 0.37, 0.4548, 0.869], ["Zr", 0.6218, 0.2109, 0.7176], ["O", 0.5645, 0.1954, 0.9574], ["O", 0.8836, 0.8829, 0.9809], ["O", 0.3553, 0.8734, 0.6071], ["O", 0.7687, 0.3722, 0.8206], ["Zr", 0.8722, 0.8617, 0.561], ["O", 0.7493, 0.3095, 0.7121], ["O", 0.8745, 0.8825, 0.4941], ["O", 0.16, 0.5482, 0.7936], ["Zr", 0.018, 0.4132, 0.5699], ["Zr", 0.2252, 0.2046, 0.9245], ["O", 0.7636, 0.7595, 0.9112]]}, "definitions": "The barrier for holes is the channel's valence edge less the insulator's, and that for electrons is the insulator's conduction edge less the channel's. By our own rule, the glass's valence edge passes over one filled level for every 20 anions, which in oxides usually puts it 0.2 to 0.7 eV under the highest, and with nitrogen can put it further. Its conduction edge passes over up to as many empty levels that are spread over fewer than ten atoms.", "run_times": ["r²SCAN and HSE06 on the channel's crystal in our DFT code (8 atoms): 64 s on 16 vCPUs (AMD EPYC).", "melt, quench and vibrations of the glass with PET-MAD, 6 runs (99 atoms): 888 to 1,535 s each on 4 vCPUs (AMD EPYC, Intel Xeon).", "r²SCAN relaxation of the glass in our DFT code, 6 runs (99 atoms): 70 to 394 s each on 16 vCPUs (AMD EPYC, Intel Xeon).", "levels of the glass in our DFT code, once with HSE06 and twice with dielectric-dependent PBE0, 6 runs (99 atoms): 195 to 486 s each on 16 vCPUs (AMD EPYC, Intel Xeon).", "melt and quench of the insulator on the channel with PET-MAD, 10 runs (250 atoms): 532 to 1,293 s each on 16 vCPUs (AMD EPYC, Intel Xeon).", "r²SCAN relaxation of the stack in our DFT code, 10 runs (250 atoms): 265 to 673 s each on 16 vCPUs (AMD EPYC, Intel Xeon)."]}